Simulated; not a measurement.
{"fragment": "C2H5", "formula": "C2H5", "covered_by": "F*, 12 in the cell, or 11.6 a nm²", "face": "Ir(111)", "about": "Part of a network of reactions for the thermal atomic layer deposition of Ir on itself. The slab was cut from the crystal at rev-vdW-DF2's lattice (a = 3.859 Å), and is 11.1 Å thick, with its lowest 67% of atoms held. In rev-vdW-DF2's tests of this slab with Cl, CO and an adatom, a finer k-mesh than the energies' moved an energy of adsorption by up to 0.02 eV (1.0%), a wider cell (where the site was the same) by 0.05 eV (2.3%), and more held layers by 0.06 eV (2.9%), where the percentages are of those energies' mean size.", "method": "Plane-wave PAW DFT in our DFT code. rev-vdW-DF2 made the structures and vibrations, from starts that learned potentials proposed, and r²SCAN+rVV10, optB88-vdW and RPBE are single points on those structures. optB88-vdW is close kin to rev-vdW-DF2, so their agreement shows little. RPBE has no dispersion, so it binds large fragments too weakly, to the slab and to each other. A star marks what is adsorbed. Energies are electronic, with no zero-point energy unless they say so. PET-MAD ran with D3 dispersion. The slab is Ir96, with its lowest 64 atoms held, in a cell of 1.03 nm² by 27.5 Å, with a dipole correction. Its k-mesh is 2×2 shifted for structures and 3×3 shifted for energies, which are extrapolated from a Gaussian smearing of 0.2 eV. Each energy had a search for lower electronic states. rev-vdW-DF2's also tested for a magnet, and the other methods have spin only where it found one. In a bond or a structure the slab's atoms are marked (s) and the layer's (l), and z is from the slab's highest atom under the layer alone. Atoms count as bonded within 1.22 times the sum of their covalent radii plus 0.1 Å, and hollows of different stacking aren't told apart. Wavenumbers are with the slab held still, so by the reduced mass the stretch of a bond to one of its atoms is too low, by up to about half where that atom is much the lighter. The layer is held still too, so the stretch of a heavy atom's bond to one of its light atoms can be several times too low. The layer's copies are spectators, and whatever the equation names is added to them. Every structure has that same count, which stay whole on the slab but are arranged anew, and its energy is taken against the layer alone, as its own search arranged it, which needn't be the lowest way. What is added can squeeze the spectators into the rest of a small cell, which can cost more than on a wide face at this coverage. Only a metal atom that is added, bare or in a complex, may bond to spectators, and not if one of its ligands is their like. Any other bond to one counts as another species, and so as another step. Whether such a layer would form, or last at a process's temperature, isn't tested here.", "the_layer_alone_in_rev-vdW-DF2": {"copies_by_their_bonds": {"F to 1 Ir": 12}}, "known_errors": ["Against 9 binding energies of H, O and small molecules on Ru, Rh and Ir, derived from measurements, the mean absolute error was 0.33 eV (29% of the mean size) in rev-vdW-DF2, 0.49 (43%) in r²SCAN+rVV10, 0.33 (29%) in optB88-vdW and 0.29 (25%) in RPBE. In rev-vdW-DF2, all of them were too strong. RPBE's error is mostly that of NH₃ and two alkanes, which it binds too weakly or not at all. In rev-vdW-DF2, 7 differences between them of over 0.2 eV (0.61 on average) were 25% off, and 100% had the right sign. So rev-vdW-DF2 missed our pass mark (0.2 eV and 25%, with differences under 50% off and 85% right in sign). Trends between faces are barely tested. No measured case had a halogen, a precursor or a large ligand, or was on Mo or a compound.", "That check is of clean faces. Among spectators only two values were checked, water's binding among O on Ru and CO's barrier to burning among O on Rh (with 0.44 of a layer, against the measured 0.5), and the mean absolute error was 0.18 eV (20% of the mean size) in rev-vdW-DF2, 0.33 (37%) in r²SCAN+rVV10, 0.18 (21%) in optB88-vdW and 0.27 (30%) in RPBE. These are too few for a pass.", "A lower arrangement may exist. A fragment that is no step's reactant has seldom had such a start.", "Of 161 random states and tops on covered faces, a search twice as long from another seed found one lower by over 0.1 eV for 29 (18%), by 1.12 eV at most, and only a higher one for 25. It found one for 1 of the 2 that had none.", "In 14 random cases with no spin in the narrower cells, VASP's r²SCAN+rVV10 gave the saddles' heights over their two ends within 0.008 eV of this program's on average (1.0% of their mean size), and 0.04 eV at worst."], "search": "The learned potential PET-MAD relaxed 72 starts, and then 32 changes to the lowest. Some were set aside, as it bonded to a spectator (17 starts). Another learned potential relaxed the lowest again. DFT relaxed 5 of the proposed structures.", "reaction": "2 CH4(g) → C2H5* + 1.5 H2(g)", "its_energy_eV": {"covered": {"rev-vdW-DF2": 0.16, "r²SCAN+rVV10": 0.02, "optB88-vdW": 0.15, "RPBE": 1.42, "range": "1.40 eV, 320% of their mean size (0.14 eV without RPBE)", "signs": "too near zero to tell"}, "clean": {"rev-vdW-DF2": 0.78, "r²SCAN+rVV10": 0.78, "optB88-vdW": 0.75, "RPBE": 1.58}}, "rise_from_the_clean_face_eV": {"rev-vdW-DF2": -0.62, "r²SCAN+rVV10": -0.75, "optB88-vdW": -0.6, "RPBE": -0.15, "range": "0.60 eV, 113% of their mean size (0.15 eV without RPBE)", "signs": "agree"}, "in_rev-vdW-DF2": {"bonded": "C to 1 Ir; H to 1 Ir", "bonded_on_the_clean_face": "C to 1 Ir", "bonds_to_the_slab_Å": {"C1–Ir(s)": [2.12], "H6–Ir(s)": [1.86]}, "own_bonds_Å": {"C1–H2": 1.1, "C1–H3": 1.1, "C1–C4": 1.5, "C4–H5": 1.11, "C4–H6": 1.19, "C4–H7": 1.1}, "bader_charge_e": 0.29, "bader_charges_e": {"C1": -0.14, "H2": 0.13, "H3": 0.13, "C4": -0.03, "H5": 0.12, "H6": -0.01, "H7": 0.09}, "work_function_eV": {"the_layer_alone": 8.29, "with_it": 7.51}, "wavenumbers_cm-1": "120 174 258 297 406 494 664 827 913 1003 1093 1122 1231 1365 1382 1450 2107 2908 2944 3021 3042", "to_the_nearest_spectators_Å": ["H2–F(l) 1.97", "H3–F(l) 2.14", "H3–F(l) 2.18"], "structure_Å": "C1 0.00 0.00 2.12; H2 0.63 -0.83 2.48; H3 0.40 0.97 2.45; C4 -1.44 -0.20 2.47; H5 -1.75 0.39 3.36; H6 -2.27 0.35 1.82; H7 -1.76 -1.25 2.60; Ir(s) 0.35 0.05 0.03; Ir(s) -2.30 0.06 -0.02; F(l) 1.76 -2.34 1.91; F(l) 1.80 2.50 1.90; F(l) -1.00 2.54 1.89"}, "run_times": ["a search for a fragment's layers with the learned potential PET-MAD (118 atoms): 2,085 s on 16 vCPUs (AMD EPYC).", "anneals by molecular dynamics, and relaxations with a learned potential, and not DFT (108 atoms): 127 s on one shared H100.", "relaxations with a learned potential, and not DFT, 2 runs (108 to 115 atoms): 1 to 2 s each on one shared H100.", "rev-vdW-DF2 relaxation of a slab in our DFT code, 9 runs (108 to 115 atoms): 71 to 473 s each on 16 vCPUs (AMD EPYC, Intel Xeon).", "rev-vdW-DF2 single point on a slab in our DFT code, with a search for lower electronic states, 4 runs (108 to 115 atoms): 63 to 781 s each on 16 vCPUs (AMD EPYC, Intel Xeon).", "a search for a fragment's poses with the learned potential PET-MAD (103 atoms): 162 s on 16 vCPUs (AMD EPYC).", "a search for a fragment's poses among spectators with the learned potential PET-MAD (115 atoms): 794 s on 16 vCPUs (Intel Xeon).", "r²SCAN+rVV10 single point on a slab in our DFT code, with a search for lower electronic states, 2 runs (108 to 115 atoms): 305 to 962 s each on 16 vCPUs (AMD EPYC, Intel Xeon).", "optB88-vdW single point on a slab in our DFT code, with a search for lower electronic states, 2 runs (108 to 115 atoms): 67 to 138 s each on 16 vCPUs (AMD EPYC).", "RPBE single point on a slab in our DFT code, with a search for lower electronic states, 2 runs (108 to 115 atoms): 52 to 205 s each on 16 vCPUs (AMD EPYC, Intel Xeon).", "rev-vdW-DF2 force constants of an adsorbate by finite differences in our DFT code, 2 runs (115 atoms): 486 to 717 s each on 16 vCPUs (AMD EPYC)."]}